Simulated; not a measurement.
{"formula": "TlIn2IO8", "space_group": "Cmmm", "property": "refractive index and optical absorption", "method": {"name": "r²SCAN by independent particles, moved to HSE06's gap, without excitons, local fields, phonons or spin–orbit coupling", "program": "dft", "known_error": "In our tests on 54 crystals with direct gaps over 1.2 eV, it missed the refractive index measured below the gap by 3% on average, while Abbe numbers were about a quarter too high, and absorption near the edge was often only half the measured."}, "notes": ["The onsets share the error of HSE06's gap. In our tests on 31 oxides and halides of Zn, Cd, Ga, In, Ge, Sn or Sb, HSE06's gap was nearly always narrower than the measured one, by 0.55 eV on average.", "In our tests on five halides of Tl or Pb, HSE06's gap with the coupling was 0.4 to 1.0 eV narrower than the measured one.", "The remaining notes are on the crystal's structure and ground state.", "The gap of an oxide of Zn, Cd, In or tetravalent Sn in r²SCAN is often half the real one."], "caution": "Some of these results are doubtful; see the notes after them.", "structure": {"cell": {"a": 6.629, "b": 6.887, "c": 6.774}, "sites": [["Tl", "2a", 0, 0, 0], ["In", "4l", 0, 0.5, 0.2526], ["I", "2d", 0, 0, 0.5], ["O", "4g", 0.3096, 0, 0], ["O", "4h", 0.2865, 0, 0.5], ["O", "8n", 0, 0.1858, 0.2968]], "relaxed_in": "r²SCAN", "starting_structure": "a calculated one from the Alexandria database"}, "values": {"refractive_index_at_long_wavelengths": 2.06, "electronic_permittivity": 4.25, "refractive_index_at_589_nm": 2.15, "refractive_index_at_589_nm_by_polarisation": {"along a": 2.24, "along b": 2.06, "along c": 2.15}, "birefringence_at_long_wavelengths": 0.157, "birefringence_at_589_nm": 0.18, "abbe_number": null, "onset_of_direct_absorption_at_1_per_μm_eV": 2.65, "onset_above_band_gap_eV": 1.04, "onset_of_direct_absorption_at_10_per_μm_eV": 3.62, "direct_absorption_at_589_nm_per_μm": 0.01, "efficiency_of_an_ideal_solar_cell_0.5_μm_thick_by_direct_absorption_percent": 5.6}, "ground_state": {"method": "r²SCAN", "program": "dft", "energy_above_hull_meV_per_atom": 5, "magnetic_order": "none"}, "notes_on_the_results": {"notes": ["Every transition is moved up by 1.09 eV, which makes the least direct gap 1.87 eV, as in HSE06. The band gap in HSE06 is 1.61 eV, and without phonons nothing is absorbed between the two.", "The transition across r²SCAN's least direct gap, at Γ, is forbidden or nearly so: its Kane energy 2|p|²/m is under 0.01 eV. The first transition at that point whose mean Kane energy is 1 eV or more lies 0.74 eV higher.", "Direct absorption that is under 1 per μm, but can still matter in a thick piece, begins at the least direct gap of 1.87 eV.", "Some polarisation reaches 1 per μm at 2.61 eV, and at 3.22 eV all of them do, a spread of 0.61 eV. By axis, it is first reached at 2.80 eV along a, 2.61 eV along b and 3.22 eV along c.", "Up to 9 eV, the mean ε₂, smoothed by 0.1 eV, has peaks of 2.7 at 5.6 eV and 2.7 at 7.1 eV.", "Light of 589 nm lies above the direct gap, so the index there is the real part of a complex one, which we haven't tested and which can change fast with the wavelength. The mean index rises by 0.1074 from 656 to 486 nm, for an Abbe number of 10.7, which doesn't count, since the crystal absorbs at or near those wavelengths.", "Sunlight (AM1.5G) offers 25.1 mA/cm² above the band gap of 1.61 eV, of which a film 500 nm thick on a mirror, with no reflection at its front, absorbs 4.8 by direct transitions. With only the radiative loss of a perfect absorber with that gap, a film's efficiency would be 5.6%. That is as uncertain as the absorption near the edge.", "The shift exceeds the gap that it corrects, so the strength of the absorption near the edge is uncertain. If p, d or f levels of Tl and I form a band edge, spin–orbit coupling mixes them, which can brighten a weak or forbidden transition, though not one that parity forbids, and can shrink the spread between polarisations."]}, "run_times": {"this_property": ["HSE06 single point with band energies (12 atoms, 108 k-points, bands at 4 k-points): 20 s on 16 vCPUs (Intel Xeon).", "r²SCAN single point with independent-particle optics (12 atoms, 216 k-points, 87 bands, k·p interpolation between the k-points): 81 s on 4 vCPUs (Intel Xeon).", "r²SCAN single point with independent-particle optics (12 atoms, 216 k-points, 1 k-point for the optics, 16 empty bands): 32 s on 4 vCPUs (Intel Xeon).", "Together these used 13 vCPU-minutes."]}}